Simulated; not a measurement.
{"formula": "Ti6PtC4", "space_group": "Cmcm", "property": "plasma frequency and Fermi velocity", "method": {"name": "r²SCAN", "program": "The DFT code and BoltzTraP2 26.3.1", "known_error": "In our tests on 28 metals, its plasma frequencies missed the measured ones by 13% in the median and were mostly too high, most of all in the magnets Fe and FeSn, at 1.7 and 2.6 times the measured."}, "notes": ["BoltzTraP2 interpolated the bands from 170 irreducible k-points. The sums over the Fermi surface are at 300 K, without spin–orbit coupling. The plasma frequency is Drude's, unscreened. All electrons are taken to have one mean free path λ, which isn't calculated. Correlations that make electrons heavier are left out."], "structure": {"cell": {"a": 3.1, "b": 10.36, "c": 16.447}, "sites": [["Ti", "4a", 0, 0, 0], ["Ti", "4c", 0, 0.1474, 0.25], ["Ti", "8f", 0, 0.2759, 0.577], ["Ti", "8f", 0, 0.4615, 0.1479], ["Pt", "4c", 0, 0.8364, 0.25], ["C", "8f", 0, 0.0911, 0.121], ["C", "8f", 0, 0.3611, 0.0393]], "relaxed_in": "r²SCAN", "starting_structure": "a calculated one from the Alexandria database"}, "values": {"plasma_frequency_eV": 2.99, "rms_fermi_velocity_1e5_m_per_s": 3.5, "resistivity_times_mean_free_path_1e-16_ohm_m2": 21.2, "lowest_plasma_frequency_eV": 1.7, "highest_plasma_frequency_eV": 4.21, "resistivity_times_mean_free_path_along_best_axis_1e-16_ohm_m2": 11.1, "resistivity_times_mean_free_path_along_worst_axis_1e-16_ohm_m2": 53.3}, "ground_state": {"method": "r²SCAN", "program": "dft", "energy_above_hull_meV_per_atom": 14, "magnetic_order": "none"}, "notes_on_the_results": {"notes": ["The plasma frequency is 4.21 eV along a, 2.52 along b and 1.70 along c, with a root mean square of 2.99. On their own k-mesh, these sums have 0.34 states per eV and atom at the Fermi level.", "The resistivity times λ is 11.1 × 10⁻¹⁶ Ω m² along a, 30.8 along b and 53.3 along c, with a harmonic mean of 21.2."]}, "run_times": {"this_property": ["r²SCAN single point with band energies, 3 runs (22 atoms, 216 k-points): from 21 s (bands at 72 k-points) to 46 s (bands at 320 k-points) on 16 vCPUs (AMD EPYC), summing to 92 s.", "BoltzTraP2, band interpolation and Boltzmann transport, 2 runs (22 atoms): 4 s (10 bands, 72 irreducible k-points) and 5 s (11 bands, 170 irreducible k-points) on 4 vCPUs (AMD EPYC).", "Together these used 25 vCPU-minutes."]}}